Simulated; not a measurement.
{"formula": "SnSbAs2", "space_group": "Cm", "property": "orbital make-up of the electronic states", "method": {"name": "r²SCAN+rVV10, with Löwdin's projections of the states", "program": "our DFT code", "known_error": "In our tests on 61 crystals, our DFT code and VASP agreed within 0.05 eV on a centre and 1 point on a share nine times in ten, but another choice of orbitals often changes a share by 10 to 60% of itself, and typically moves a centre by 0.1 eV, or by 0.3 for an early metal's d and 0.7 for a metal's p."}, "notes": ["Our DFT code projects the states on free atoms' orbitals, made orthogonal by Löwdin's method, and our own script averages over energy, so counts and shares are approximate.", "A shell's centre is the mean energy of the middle 80% of its filled states, over all its element's atoms, and its marks are the means around their 10% and 90% points. Its count includes its share of the bonds, so a formally empty shell has one too.", "Energies are from the Fermi level, and states are counted down to −17 eV. A shell may have gaps between its marks, so its centre is a mean and needn't be a level. Weight in a distant band can pull a mark far out, and the centre too.", "Densities of states are of both spins, and are converged to about 5%, except beside narrow peaks and in dips. Those at the Fermi level are averaged over about 0.1 eV, so beside a steep edge they take in its tail.", "The rest of the states lies in shells that aren't named, such as most elements' outer s, or in no orbital, as between the atoms.", "These states are calculated without spin–orbit coupling, which would split Sb 5p and Sn 5p."], "structure": {"cell": {"a": 7.363, "b": 4.029, "c": 7.185, "beta": 112.33}, "sites": [["Sn", "2a", 0, 0, 0], ["Sb", "2a", 0.4985, 0, 0.496], ["As", "2a", 0.2881, 0, 0.7287], ["As", "2a", 0.7768, 0, 0.2245]], "relaxed_in": "r²SCAN+rVV10", "starting_structure": "a calculated one from the Alexandria database"}, "values": {"filled_shells": {"Sn 5s": {"electrons_per_atom": 1.6, "centre_eV": -6.88, "lower_mark_eV": -11.4, "upper_mark_eV": -1.8}, "Sn 5p": {"electrons_per_atom": 2.2, "centre_eV": null, "lower_mark_eV": null, "upper_mark_eV": -0.9}, "Sb 5s": {"electrons_per_atom": 1.8, "centre_eV": -9.08, "lower_mark_eV": -12.8, "upper_mark_eV": -2.7}, "Sb 5p": {"electrons_per_atom": 2.8, "centre_eV": -3.83, "lower_mark_eV": null, "upper_mark_eV": -1.0}, "As 4s": {"electrons_per_atom": 1.7, "centre_eV": -10.93, "lower_mark_eV": -12.9, "upper_mark_eV": -5.1}, "As 4p": {"electrons_per_atom": 3.5, "centre_eV": -3.4, "lower_mark_eV": -7.8, "upper_mark_eV": -1.0}}, "states_at_the_fermi_level_per_eV_per_atom": 0.39, "mean_states_per_eV_per_atom_in_ranges_from_the_fermi_level": {"−1.5 to 0 eV": 0.4, "−0.3 to 0 eV": 0.35, "0 to 0.3 eV": 0.41, "0 to 1.5 eV": 0.33}, "shares_at_the_fermi_level_percent": {"As 4p": 41, "Sb 5p": 20, "Sn 5p": 15, "Sn 5s": 10, "Sb 5s": 6, "As 4s": 5, "the rest": 3}, "states_at_the_fermi_level_per_eV_per_atom_of_its_element": {"Sn 5s": 0.15, "Sn 5p": 0.24, "Sb 5s": 0.085, "Sb 5p": 0.31, "As 4s": 0.04, "As 4p": 0.32}}, "ground_state": {"method": "r²SCAN+rVV10", "program": "our DFT code", "energy_above_hull_meV_per_atom": 30, "magnetic_order": "none"}, "notes_on_the_results": {"notes": ["Part of Sn 5p lies far down, among the s bands, which pull its lower mark down to −11.8 eV, and can pull its centre too, which comes out at −4.17 eV, so neither is given as a value.", "Part of Sb 5p lies far down, among the s bands, which pull its lower mark down to −9.9 eV, so that isn't given as a value.", "Within 1.5 eV of the Fermi level the density of states, per eV and atom and averaged over about 0.1 eV, is highest (0.63) at the upper end of that range. Within 1.5 eV of the Fermi level it is lowest (0.089) at +0.80 eV."]}, "run_times": {"this_property": ["Our DFT code, r²SCAN+rVV10 single point with density of states (4 atoms, 11×11×11 k-mesh, 20×20×20 k-mesh for the density of states): 82 s on 16 vCPUs (AMD EPYC)."]}}